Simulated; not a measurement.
{"material": "ZrAg on Ge(110)", "family": "metallic compounds on silicon and germanium", "design": {"semiconductor": "Ge", "face": "(110)", "contact": "ZrAg"}, "name": "ZrAg on Ge(110)", "semiconductor": "Ge", "semiconductor_face": "(110)", "contact": "ZrAg", "contact_structure": "relaxed from COD 1509569", "contact_space_group": "P4/nmm", "spin": "none, so any magnetic order is left out", "terminating_element": null, "segregated_element": null, "method": "Periodic cells of alternating semiconductor and contact, each with two interfaces and its own orientation of the contact, which takes the strain. The learned potential PET-MAD chose each cell's endings and arrangement. Our DFT code then relaxed all but the semiconductor's middle in r²SCAN (PAW, 480 eV). A barrier joins r²SCAN's Fermi level to the bulk's HSE06 band edges through the electrostatic potential in that middle, with spin–orbit coupling in the valence edge. It and the interface energy are means of the cell's two interfaces. The interface energy is against the bulk semiconductor and the strained contact, whose strain energy is the learned potential's, at the chemical potentials given, which are in the middle of any range that is left free, and against the pure element for any added atoms. That with no reservoir has each cell at the potentials that favour it least, of those that the two crystals allow. A relaxation has settled once its forces are under 0.12 eV/Å and the next step promises under 0.03 eV, or once they are under 0.35 eV/Å and two steps have gained under 0.03 eV.", "check_against_measurements": {"summary": "This method failed its comparison with measurements on such contacts. Against published barriers of 12 compound contacts on Si and Ge, half of them sputtered nitrides and most with one reading, it was 0.30 eV off (root mean square). The difference between two contacts was 0.36 eV off, which is worse than the 0.26 eV of predicting none, and had the right sign in only 7 of 18 pairs that differ by 0.2 eV or more. Three of the nitrides, including the worst miss, had an amorphous layer at the interface, which the calculation lacks, but it fails without them too. SiGe and interface energies are unchecked. So these values are this method's, and aren't known to be a real contact's.", "properties": {}}, "known_limit": "In the comparison with measurements, six of the seven contacts on Ge whose electron barriers were calculated under 0.35 eV measure 0.49 to 0.60 eV. So a low calculated electron barrier on Ge, or a high one for holes, is probably not a real contact's.", "notes": ["every interface is clean and at 0 K; the search lets the outer 3 to 4 Å of each crystal mix, which for a reactive metal can take up most or all of the contact, as that may be only 11 Å thick", "the search is short and can miss the lowest arrangement, and the barriers have no image lowering or band bending", "the k-mesh is shifted to leave out the zone's centre, so states at a band's very edge aren't sampled; a negative barrier means that the Fermi level lies in the band, and its size is rough", "VASP supplied the band edges' small steps from the k-mesh to the true extrema, and the spin–orbit shift"], "caution": "Some of these results are doubtful; see the notes after them.", "electron_barrier_eV": 0.58, "hole_barrier_eV": 0.07, "hse06_band_gap_eV": 0.65, "interface_energy_J_per_m2": -0.99, "interface_energy_with_no_reservoir_J_per_m2": -0.76, "values_are": "means over the cells", "cells_without_a_result": 0, "barrier_standard_error_eV": 0.14, "barrier_standard_error_is": "from the 0.14 eV by which such a contact's cells usually scatter", "chemical_potentials_against_the_elements_eV": {"Ge": 0.0, "Zr": -0.13, "Ag": -0.13}, "cells": [{"contact_face": "(001)", "contact_strains_percent": [-0.1, -5.8], "area_angstrom2": 68.3, "formula": "Ag24Ge89Zr39", "electron_barrier_eV": 0.58, "hole_barrier_eV": 0.07, "interface_energy_J_per_m2": -0.99, "k_mesh": [4, 4, 1], "largest_force_eV_per_angstrom": 0.111, "relaxation_settled": true, "thickest_mixed_layer_angstrom": 4.1, "contact_atoms": 63, "contact_atoms_over_3.6_angstrom_from_the_semiconductors": 32, "structure_from_the_learned_potential": {"lattice_angstrom": [[4.013, 5.676, 0.0], [-8.027, 5.676, 0.0], [-1.778, 0.411, 47.214]], "species": ["Zr", "Zr", "Zr", "Zr", "Zr", "Zr", "Ge", "Ge", "Zr", "Zr", "Zr", "Zr", "Zr", "Ge", "Ge", "Ge", "Ge", "Ge", "Zr", "Zr", "Ge", "Ge", "Zr", "Ge", "Ge", "Ge", "Ge", "Ge", "Ge", "Ge", "Ge", "Ge", "Ge", "Ge", "Ge", "Ge", "Ge", "Ge", "Ge", "Ge", "Ge", "Ge", "Ge", "Ge", "Ge", "Ge", "Ge", "Ge", "Ge", "Ge", "Ge", "Ge", "Ge", "Ge", "Ge", "Ge", "Ge", "Ge", "Ge", "Ge", "Ge", "Ge", "Ge", "Ge", "Ge", "Ge", "Ge", "Ge", "Ge", "Ge", "Ge", "Ge", "Ge", "Ge", "Ge", "Ge", "Ge", "Ge", "Ge", "Ge", "Ge", "Ge", "Ge", "Ge", "Ge", "Ge", "Ge", "Ge", "Ge", "Ge", "Ge", "Ge", "Ge", "Ge", "Ge", "Ge", "Ge", "Zr", "Ge", "Zr", "Zr", "Ge", "Zr", "Zr", "Zr", "Ge", "Zr", "Ge", "Ge", "Ge", "Zr", "Zr", "Zr", "Zr", "Zr", "Zr", "Ag", "Ag", "Ag", "Ag", "Ag", "Ag", "Ag", "Ag", "Ag", "Ag", "Ag", "Ag", "Zr", "Zr", "Zr", "Zr", "Zr", "Zr", "Zr", "Zr", "Zr", "Zr", "Zr", "Zr", "Ag", "Ag", "Ag", "Ag", "Ag", "Ag", "Ag", "Ag", "Ag", "Ag", "Ag", "Ag"], "cartesian_positions_angstrom": [[-0.961, 4.572, -17.927], [3.33, 5.414, -17.666], [-2.077, 9.166, -17.519], [1.59, 2.63, -17.47], [-3.928, 6.165, -17.363], [0.668, 7.618, -17.296], [-6.485, 5.878, -16.116], [-2.292, 4.254, -15.787], [0.935, 5.036, -15.467], [-0.742, 1.836, -15.384], [-1.784, 6.928, -15.169], [-3.938, 9.522, -14.909], [-4.818, 4.224, -14.657], [1.662, 2.591, -14.542], [-4.367, 6.82, -14.398], [0.74, 7.698, -14.43], [2.665, 5.631, -13.342], [-0.207, 5.99, -13.001], [-2.074, 4.191, -13.099], [-6.688, 6.121, -12.741], [-2.25, 8.485, -12.509], [-0.993, 2.006, -12.074], [1.072, 3.704, -12.129], [-4.472, 4.5, -11.956], [-4.3, 9.665, -11.708], [-1.945, 7.115, -10.261], [0.002, 5.532, -10.222], [-6.037, 7.34, -10.181], [-4.065, 5.844, -9.988], [2.007, 6.965, -9.951], [-7.918, 5.664, -9.868], [-1.965, 8.438, -8.11], [-2.016, 2.853, -8.047], [-0.029, 4.305, -8.047], [1.972, 2.868, -8.026], [-4.032, 4.279, -8.047], [-3.959, 9.848, -7.957], [-2.007, 7.095, -6.02], [-6.02, 7.095, -6.02], [2.007, 7.095, -6.02], [-4.013, 5.676, -6.02], [-8.027, 5.676, -6.02], [0.0, 5.676, -6.02], [-4.013, 4.257, -4.013], [-4.013, 9.932, -4.013], [0.0, 4.257, -4.013], [-2.007, 8.514, -4.013], [-6.02, 8.514, -4.013], [-2.007, 2.838, -4.013], [-2.007, 7.095, -2.007], [-6.02, 7.095, -2.007], [2.007, 7.095, -2.007], [-4.013, 5.676, -2.007], [-8.027, 5.676, -2.007], [0.0, 5.676, -2.007], [-4.013, 4.257, 0.0], [-4.013, 9.932, 0.0], [0.0, 4.257, 0.0], [-2.007, 8.514, 0.0], [-6.02, 8.514, 0.0], [-2.007, 2.838, 0.0], [-2.007, 7.095, 2.007], [-6.02, 7.095, 2.007], [2.007, 7.095, 2.007], [-4.013, 5.676, 2.007], [-8.027, 5.676, 2.007], [0.0, 5.676, 2.007], [-4.013, 4.257, 4.013], [-4.013, 9.932, 4.013], [0.0, 4.257, 4.013], [-2.007, 8.514, 4.013], [-6.02, 8.514, 4.013], [-2.007, 2.838, 4.013], [-2.007, 7.095, 6.02], [-6.02, 7.095, 6.02], [2.007, 7.095, 6.02], [-4.013, 5.676, 6.02], [-8.027, 5.676, 6.02], [0.0, 5.676, 6.02], [-4.056, 9.837, 7.951], [-3.968, 4.246, 7.981], [-1.981, 8.528, 8.044], [-0.009, 4.305, 8.077], [1.94, 2.812, 8.059], [-1.971, 2.816, 8.065], [-4.062, 11.218, 9.92], [-3.969, 5.689, 9.928], [-6.076, 6.93, 9.984], [-1.971, 7.136, 10.097], [-1.951, 1.445, 10.138], [0.037, 5.65, 10.149], [-3.939, 4.257, 11.911], [-3.823, 10.024, 12.072], [-1.757, 3.042, 12.125], [-6.562, 7.128, 12.387], [1.756, 3.944, 12.436], [-1.951, 8.172, 12.448], [-0.414, 5.555, 12.859], [-3.094, 6.038, 13.399], [-5.882, 5.049, 13.995], [-4.461, 8.164, 14.124], [1.256, 7.671, 14.248], [0.125, 2.683, 14.439], [2.745, 5.386, 14.536], [-1.351, 7.758, 15.306], [0.158, 5.317, 15.573], [-2.85, 4.728, 15.72], [-3.41, 9.611, 16.081], [-5.543, 6.768, 16.157], [-0.632, 3.278, 16.951], [1.216, 7.541, 17.131], [2.035, 3.745, 17.196], [0.121, 0.641, 17.395], [-5.274, 4.386, 17.628], [-3.407, 7.337, 17.739], [-0.908, 5.663, 18.102], [-5.798, 6.968, 19.35], [-3.086, 4.656, 19.45], [-0.293, 2.998, 19.492], [-3.756, 9.721, 19.379], [-0.914, 7.978, 19.554], [1.79, 5.791, 19.373], [-3.342, 7.231, 20.826], [-0.641, 5.42, 20.996], [2.01, 3.532, 20.984], [-5.457, 4.613, 20.941], [-2.583, 2.416, 20.997], [0.007, 0.665, 21.004], [-5.664, 6.858, 22.691], [-3.015, 4.904, 22.617], [-0.32, 3.037, 22.698], [-3.694, 9.629, 22.676], [-1.012, 7.788, 22.636], [1.694, 5.838, 22.744], [-3.33, 7.284, 24.66], [-0.668, 5.409, 24.664], [2.005, 3.481, 24.709], [-5.351, 4.456, 24.602], [-2.692, 2.546, 24.66], [0.039, 0.688, 24.675], [-5.633, 6.746, 26.366], [-3.02, 4.911, 26.354], [-0.419, 3.054, 26.442], [-3.686, 9.691, 26.377], [-1.042, 7.832, 26.352], [1.794, 5.841, 26.381], [-3.37, 7.364, 27.914], [-0.574, 5.545, 27.754], [1.992, 3.35, 27.887], [-5.382, 4.436, 27.904], [-2.752, 2.487, 27.949], [0.081, 0.693, 27.939]]}, "structure_relaxed_in_r2scan": {"lattice_angstrom": [[4.013, 5.676, 0.0], [-8.027, 5.676, 0.0], [-1.826, 0.439, 47.15]], "species": ["Zr", "Zr", "Zr", "Zr", "Zr", "Zr", "Ge", "Ge", "Zr", "Zr", "Zr", "Zr", "Zr", "Ge", "Ge", "Ge", "Ge", "Ge", "Zr", "Zr", "Ge", "Ge", "Zr", "Ge", "Ge", "Ge", "Ge", "Ge", "Ge", "Ge", "Ge", "Ge", "Ge", "Ge", "Ge", "Ge", "Ge", "Ge", "Ge", "Ge", "Ge", "Ge", "Ge", "Ge", "Ge", "Ge", "Ge", "Ge", "Ge", "Ge", "Ge", "Ge", "Ge", "Ge", "Ge", "Ge", "Ge", "Ge", "Ge", "Ge", "Ge", "Ge", "Ge", "Ge", "Ge", "Ge", "Ge", "Ge", "Ge", "Ge", "Ge", "Ge", "Ge", "Ge", "Ge", "Ge", "Ge", "Ge", "Ge", "Ge", "Ge", "Ge", "Ge", "Ge", "Ge", "Ge", "Ge", "Ge", "Ge", "Ge", "Ge", "Ge", "Ge", "Ge", "Ge", "Ge", "Ge", "Zr", "Ge", "Zr", "Zr", "Ge", "Zr", "Zr", "Zr", "Ge", "Zr", "Ge", "Ge", "Ge", "Zr", "Zr", "Zr", "Zr", "Zr", "Zr", "Ag", "Ag", "Ag", "Ag", "Ag", "Ag", "Ag", "Ag", "Ag", "Ag", "Ag", "Ag", "Zr", "Zr", "Zr", "Zr", "Zr", "Zr", "Zr", "Zr", "Zr", "Zr", "Zr", "Zr", "Ag", "Ag", "Ag", "Ag", "Ag", "Ag", "Ag", "Ag", "Ag", "Ag", "Ag", "Ag"], "cartesian_positions_angstrom": [[-1.005, 4.563, -17.925], [3.413, 5.404, -17.703], [-2.001, 9.161, -17.491], [1.728, 2.618, -17.385], [-3.905, 6.138, -17.415], [0.717, 7.568, -17.391], [-6.471, 5.856, -16.063], [-2.288, 4.234, -15.767], [0.949, 5.057, -15.548], [-0.733, 1.798, -15.43], [-1.798, 6.888, -15.127], [-3.944, 9.568, -14.903], [-4.811, 4.217, -14.606], [1.574, 2.686, -14.455], [-4.474, 6.893, -14.691], [0.748, 7.679, -14.538], [2.613, 5.676, -13.341], [-0.174, 5.902, -13.071], [-2.104, 4.168, -13.075], [-6.681, 6.169, -12.784], [-2.168, 8.398, -12.474], [-0.947, 2.051, -12.067], [1.151, 3.774, -11.959], [-4.494, 4.597, -11.975], [-4.203, 9.648, -11.777], [-1.997, 7.126, -10.194], [-0.054, 5.573, -10.173], [-6.062, 7.289, -10.153], [-4.106, 5.828, -9.922], [2.008, 6.961, -9.969], [-7.957, 5.618, -9.896], [-1.969, 8.46, -8.072], [-2.003, 2.833, -8.042], [-0.034, 4.302, -8.02], [1.961, 2.865, -8.027], [-4.013, 4.258, -8.02], [-3.972, 9.846, -7.961], [-2.007, 7.095, -6.02], [-6.02, 7.095, -6.02], [2.007, 7.095, -6.02], [-4.013, 5.676, -6.02], [-8.027, 5.676, -6.02], [0.0, 5.676, -6.02], [-4.013, 4.257, -4.013], [-4.013, 9.932, -4.013], [0.0, 4.257, -4.013], [-2.007, 8.514, -4.013], [-6.02, 8.514, -4.013], [-2.007, 2.838, -4.013], [-2.007, 7.095, -2.007], [-6.02, 7.095, -2.007], [2.007, 7.095, -2.007], [-4.013, 5.676, -2.007], [-8.027, 5.676, -2.007], [0.0, 5.676, -2.007], [-4.013, 4.257, 0.0], [-4.013, 9.932, 0.0], [0.0, 4.257, 0.0], [-2.007, 8.514, 0.0], [-6.02, 8.514, 0.0], [-2.007, 2.838, 0.0], [-2.007, 7.095, 2.007], [-6.02, 7.095, 2.007], [2.007, 7.095, 2.007], [-4.013, 5.676, 2.007], [-8.027, 5.676, 2.007], [0.0, 5.676, 2.007], [-4.013, 4.257, 4.013], [-4.013, 9.932, 4.013], [0.0, 4.257, 4.013], [-2.007, 8.514, 4.013], [-6.02, 8.514, 4.013], [-2.007, 2.838, 4.013], [-2.007, 7.095, 6.02], [-6.02, 7.095, 6.02], [2.007, 7.095, 6.02], [-4.013, 5.676, 6.02], [-8.027, 5.676, 6.02], [0.0, 5.676, 6.02], [-4.05, 9.835, 7.951], [-3.97, 4.26, 7.98], [-1.969, 8.536, 8.044], [-0.02, 4.268, 8.042], [1.95, 2.811, 8.04], [-2.001, 2.803, 8.063], [-4.09, 11.24, 9.903], [-3.981, 5.711, 9.927], [-6.095, 6.939, 9.961], [-1.958, 7.137, 10.111], [-2.007, 1.422, 10.139], [0.006, 5.569, 10.121], [-3.976, 4.277, 11.889], [-3.828, 10.052, 12.054], [-1.798, 3.063, 12.086], [-6.524, 7.143, 12.363], [1.74, 3.979, 12.423], [-1.964, 8.195, 12.493], [-0.432, 5.615, 12.825], [-3.128, 5.989, 13.424], [-5.894, 5.103, 14.029], [-4.432, 8.192, 14.075], [1.245, 7.702, 14.23], [0.126, 2.707, 14.369], [2.781, 5.41, 14.508], [-1.358, 7.766, 15.352], [0.202, 5.304, 15.547], [-2.833, 4.742, 15.781], [-3.417, 9.624, 16.079], [-5.52, 6.818, 16.163], [-0.598, 3.237, 16.915], [1.223, 7.561, 17.077], [2.038, 3.804, 17.212], [0.139, 0.653, 17.436], [-5.288, 4.422, 17.66], [-3.374, 7.371, 17.779], [-0.869, 5.629, 18.066], [-5.759, 6.984, 19.38], [-3.078, 4.714, 19.425], [-0.272, 3.012, 19.469], [-3.776, 9.729, 19.392], [-0.858, 7.955, 19.493], [1.792, 5.842, 19.373], [-3.292, 7.261, 20.844], [-0.63, 5.415, 20.99], [1.988, 3.561, 20.975], [-5.447, 4.581, 20.911], [-2.562, 2.482, 20.989], [0.006, 0.69, 20.991], [-5.659, 6.85, 22.65], [-3.009, 4.928, 22.611], [-0.312, 3.054, 22.705], [-3.696, 9.658, 22.654], [-0.995, 7.802, 22.603], [1.699, 5.878, 22.734], [-3.325, 7.32, 24.637], [-0.677, 5.445, 24.641], [2.014, 3.501, 24.67], [-5.348, 4.45, 24.601], [-2.684, 2.577, 24.661], [0.055, 0.683, 24.652], [-5.646, 6.781, 26.332], [-3.021, 4.938, 26.3], [-0.359, 3.076, 26.37], [-3.697, 9.699, 26.337], [-0.995, 7.791, 26.391], [1.739, 5.857, 26.316], [-3.386, 7.381, 27.873], [-0.583, 5.473, 27.794], [2.01, 3.379, 27.866], [-5.4, 4.448, 27.82], [-2.637, 2.529, 27.926], [0.037, 0.701, 27.872]]}}], "notes_on_the_results": {"notes": ["in its cell the two crystals have mixed, so the interface isn't abrupt: the barrier there is that of the mixed layer found, and not of the contact's own crystal and face, and the interface energy includes the heat of that reaction, as far as this thin cell and short search let it go", "the search could add or remove atoms at the chemical potentials given, as if from a reservoir, and the interface energy includes what that gained; had the two crystals been their only source, with pure elements left over, the same cells would give −0.76 J/m², or less if those elements reacted in turn"]}, "run_times": ["structure search with the learned potential PET-MAD, 3 runs (129 to 152 atoms): 584 to 851 s each on 16 vCPUs (AMD EPYC).", "r²SCAN relaxation in our DFT code (152 atoms): 290 s on 16 vCPUs (AMD EPYC).", "r²SCAN single point in our DFT code (152 atoms): 395 s on 60 vCPUs (AMD EPYC)."]}